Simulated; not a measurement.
{"material": "amorphous SiO₂/largely crystalline HfO₂ with an oxide layer of 75% Ti and 25% Bi", "family": "dipole layers between amorphous silica and largely crystalline hafnia", "design": {"dopant": "Ti", "codopant": "Bi", "share": 25}, "added_cations_1e14_per_cm2": {"Bi": 1.81, "Ti": 5.44}, "method": "Learned potentials made this structure. NEP89 quenched the two films, and PET-MAD relaxed them, and then, with every mass set to 25 u, melted the middle of the stack at 5000 K, held it at 3200 K for 4.5 ps, cooled it to 1400 K in 9 ps and then to 100 K, and relaxed it. r²SCAN at 500 eV (PAW, Γ point, dipole correction) then relaxed it for up to 12 steps, towards 0.12 eV/Å. Atoms tagged 0 stayed where the potentials put them, and those tagged 2 moved as one body. The undoped stacks' and crystalline oxides' values were calculated beforehand in the DFT code, with the same PAW files. A threshold shift is the vacuum step of a blank, which is the same stack with a layer of HfO₂, less this stack's.", "check_against_measurements": "This method missed its check: for six elements, differences between mean shifts were 0.32 V off, where 0.25 was allowed and predicting no change gives 0.44. That supports a large change's direction, and not its size. The other quantities are unchecked. No measured shift was compared for Bi. Measured with Ti alone, in other stacks: about +0.25 V for 1 nm of its oxide (Maeng et al., Applied Physics Letters 96, 082905, 2010).", "limits": "There is no silicon channel, gate metal or fixed charge, and the layer was put at the interface by hand. The potentials have no explicit long-range electrostatics. PET-MAD's energies favour large dipoles more than r²SCAN's do, so it probably exaggerates differences between layers. The slab's free faces can set its gap. The melt's height is fixed by an assumed volume for each oxide, which the added thickness mostly repeats.", "note": "This is one small glass. Its step scatters from glass to glass by 0.6 to 1.2 V, depending on the layer, so only the mean of many is a prediction. A state's shares are as the DFT code divides it among the atoms, and another division would give other shares.", "zero_of_the_shifts": "The blank only adds HfO₂ to HfO₂, which should shift nothing, yet its vacuum step lies 0.26 ± 0.05 V from that of the stack with no layer, for an unknown cause. So the zero of these shifts is unsure by about that much, and those from the blank were mostly more negative than the measured ones.", "threshold_shift_of_all_cells_V": {"mean": -0.28, "standard_error": 0.057, "cells": 126, "mean_from_the_stack_with_no_layer": -0.018}, "r2SCAN": {"vacuum_step_hafnia_less_silica_eV": -0.537, "slab_gap_eV": 2.859, "highest_filled_state_shares": {"O": 0.96, "Si": 0.0, "Hf": 0.04, "Ti": 0.0, "Bi": 0.0}, "lowest_empty_state_shares": {"O": 0.22, "Si": 0.0, "Hf": 0.02, "Ti": 0.76, "Bi": 0.01}, "threshold_shift_V": -0.963, "largest_force_left_eV_per_angstrom": 0.238, "dopants": {"Bi": {"effective_coordination_number": 3.29, "oxygen_bond_angstrom": 2.155, "share_of_its_oxygens_on_Si": 0.43, "share_of_its_oxygens_on_Hf": 0.29}, "Ti": {"effective_coordination_number": 4.23, "oxygen_bond_angstrom": 1.856, "share_of_its_oxygens_on_Si": 0.38, "share_of_its_oxygens_on_Hf": 0.67}}, "Si_O_Si_bridges": 39, "oxygens_on_one_Si": 18, "O_O_bonds": 0}, "structure_from_the_learned_potentials": {"cell_angstrom": [10.5, 10.5, 29.0], "elements": "O Si O O O O Si O O O Si O O O Si O O Si O Si O Si O O O Si O Si Si O Si Si O O O O Si O O O O O Si O O O O O Si Si Si Si O O O O O O O O Si O O Si Si Si O O Si O Si O O Hf O Hf Hf Hf Hf O Hf O Hf Hf O O Hf O Hf O Hf O Hf O O Hf O O O Hf O Hf O O O O O O O O O O Hf O O O O O O O O O O O Hf Hf Hf O Hf O O Hf O O O O Hf O Hf O Hf O O O O Ti O O Ti O Bi O Bi O O O Ti Ti O Ti O O O O O Ti O", "tags": "01010000100110100100010101110100001000111101111011010101101111101001001111221122122112121211222211111221222112212122211112221221111212111222212111111111111111111111111", "positions_angstrom": [[2.121, 7.28, 5.253], [6.572, 9.121, 9.851], [10.264, 1.556, 7.988], [8.981, 9.01, 12.87], [2.691, 8.242, 7.743], [8.355, 8.876, 6.808], [4.831, 10.38, 6.137], [0.05, 10.174, 6.027], [5.084, 2.722, 13.428], [6.27, 8.581, 8.376], [0.687, 0.964, 6.764], [3.74, 10.32, 12.472], [1.188, 2.575, 10.129], [10.127, 7.461, 5.624], [2.72, 6.469, 10.704], [0.096, 8.623, 8.04], [5.405, 4.219, 6.403], [4.736, 5.395, 10.147], [1.073, 3.748, 7.593], [0.381, 2.865, 8.747], [3.674, 9.359, 5.558], [8.779, 3.724, 10.498], [3.021, 3.514, 5.73], [7.357, 0.044, 9.801], [0.8, 4.905, 5.269], [7.706, 8.117, 12.401], [7.322, 4.026, 13.281], [5.491, 1.914, 14.798], [0.868, 6.426, 5.837], [5.428, 4.655, 11.441], [1.425, 3.586, 6.018], [3.498, 0.993, 8.359], [4.831, 1.484, 5.663], [4.603, 10.494, 7.729], [7.58, 2.683, 10.265], [6.742, 6.724, 6.646], [9.913, 8.779, 6.578], [4.023, 2.496, 7.962], [3.31, 0.716, 9.928], [1.253, 1.682, 12.712], [8.394, 5.169, 11.083], [9.743, 3.217, 11.75], [6.857, 8.356, 6.89], [4.311, 6.952, 10.617], [1.538, 4.235, 12.261], [9.627, 3.818, 9.153], [7.383, 8.056, 10.806], [1.055, 6.288, 7.456], [0.87, 2.861, 11.721], [1.44, 5.581, 13.15], [1.317, 7.613, 8.346], [7.111, 1.266, 10.859], [0.813, 2.128, 5.615], [8.02, 6.732, 13.215], [2.126, 0.716, 7.507], [5.515, 1.417, 11.097], [5.138, 5.22, 14.181], [6.137, 9.443, 5.894], [10.466, 6.29, 13.004], [1.571, 7.27, 9.905], [4.377, 0.272, 11.068], [0.721, 10.124, 19.976], [3.118, 4.998, 10.083], [5.452, 5.758, 7.016], [5.689, 4.204, 13.047], [3.242, 7.932, 6.225], [4.287, 6.706, 6.41], [5.15, 9.404, 10.588], [4.372, 2.923, 6.418], [5.309, 5.519, 8.623], [0.686, 0.873, 18.865], [7.889, 0.904, 12.215], [4.96, 2.169, 18.618], [8.291, 3.507, 15.571], [2.401, 3.459, 21.726], [4.152, 4.874, 22.212], [3.315, 2.256, 17.201], [9.603, 7.523, 19.799], [4.151, 10.121, 22.225], [5.906, 5.986, 21.931], [5.939, 3.857, 19.472], [9.4, 3.456, 21.73], [0.651, 4.871, 22.212], [2.381, 5.794, 19.538], [7.556, 2.431, 19.241], [2.401, 0.734, 21.929], [9.385, 3.81, 19.448], [4.15, 8.747, 23.697], [9.933, 7.811, 14.418], [7.647, 3.498, 23.684], [5.69, 8.342, 19.726], [7.666, 4.71, 20.21], [9.402, 2.205, 23.314], [2.401, 8.707, 21.742], [4.148, 3.502, 23.682], [0.652, 10.119, 22.225], [2.096, 0.304, 15.722], [3.814, 7.417, 19.586], [7.589, 0.463, 17.184], [0.676, 4.907, 16.268], [9.484, 3.794, 17.164], [7.653, 4.871, 22.215], [0.651, 6.305, 23.742], [7.278, 7.303, 19.181], [4.152, 1.062, 23.742], [5.898, 3.461, 21.728], [5.899, 8.709, 21.742], [9.395, 5.863, 18.69], [2.392, 8.697, 17.534], [0.652, 1.061, 23.744], [0.654, 3.5, 23.682], [7.513, 8.273, 16.302], [2.402, 7.452, 23.321], [2.276, 0.985, 18.49], [7.657, 6.305, 23.745], [9.401, 0.728, 21.934], [5.904, 0.734, 21.931], [0.67, 4.78, 20.144], [7.459, 5.349, 15.703], [9.382, 8.485, 18.147], [1.097, 7.456, 19.788], [9.403, 5.984, 21.927], [9.4, 8.705, 21.74], [4.151, 6.306, 23.741], [6.52, 0.807, 18.792], [7.65, 10.119, 22.227], [5.902, 2.209, 23.312], [10.359, 0.41, 17.527], [2.522, 9.085, 19.49], [7.231, 9.955, 20.053], [9.378, 9.703, 15.179], [2.402, 2.21, 23.311], [6.508, 4.92, 17.883], [2.4, 5.986, 21.926], [5.304, 6.834, 16.661], [4.238, 9.947, 20.127], [7.969, 6.474, 17.338], [7.652, 1.06, 23.747], [9.403, 7.452, 23.321], [0.652, 8.747, 23.697], [5.903, 7.454, 23.323], [4.137, 4.76, 20.027], [7.647, 8.746, 23.698], [4.12, 4.096, 16.846], [4.284, 1.457, 15.738], [8.818, 5.075, 12.893], [5.5, 9.403, 17.94], [1.837, 5.47, 17.706], [5.7, 8.519, 16.367], [1.614, 3.018, 16.237], [0.672, 1.572, 14.82], [1.302, 8.324, 14.624], [4.409, 8.386, 13.012], [2.413, 6.586, 12.289], [8.685, 1.669, 14.684], [1.802, 5.449, 14.689], [2.459, 9.102, 15.812], [8.014, 0.208, 13.882], [9.812, 6.586, 16.002], [8.972, 9.851, 16.989], [6.33, 0.552, 14.514], [6.481, 8.84, 13.188], [9.776, 4.202, 14.407], [0.02, 2.192, 19.426], [6.315, 3.01, 15.702], [5.484, 4.979, 16.124], [4.251, 8.899, 15.146]]}, "structure_after_r2SCAN": {"cell_angstrom": [10.5, 10.5, 29.0], "elements": "O Si O O O O Si O O O Si O O O Si O O Si O Si O Si O O O Si O Si Si O Si Si O O O O Si O O O O O Si O O O O O Si Si Si Si O O O O O O O O Si O O Si Si Si O O Si O Si O O Hf O Hf Hf Hf Hf O Hf O Hf Hf O O Hf O Hf O Hf O Hf O O Hf O O O Hf O Hf O O O O O O O O O O Hf O O O O O O O O O O O Hf Hf Hf O Hf O O Hf O O O O Hf O Hf O Hf O O O O Ti O O Ti O Bi O Bi O O O Ti Ti O Ti O O O O O Ti O", "tags": "01010000100110100100010101110100001000111101111011010101101111101001001111221122122112121211222211111221222112212122211112221221111212111222212111111111111111111111111", "positions_angstrom": [[2.121, 7.28, 5.253], [6.411, 9.305, 9.799], [10.264, 1.556, 7.988], [8.639, 9.373, 12.936], [2.691, 8.242, 7.743], [8.355, 8.876, 6.808], [4.831, 10.38, 6.137], [0.05, 10.174, 6.027], [5.041, 2.95, 13.425], [6.27, 8.581, 8.376], [0.687, 0.964, 6.764], [3.518, 10.448, 12.418], [1.223, 2.692, 10.12], [10.127, 7.461, 5.624], [2.668, 6.496, 10.667], [0.096, 8.623, 8.04], [5.405, 4.219, 6.403], [4.686, 5.459, 10.112], [1.073, 3.748, 7.593], [0.381, 2.865, 8.747], [3.674, 9.359, 5.558], [8.73, 3.683, 10.483], [3.021, 3.514, 5.73], [7.121, 0.268, 9.71], [0.8, 4.905, 5.269], [7.394, 8.45, 12.436], [7.229, 4.335, 13.273], [5.343, 2.243, 14.872], [0.868, 6.426, 5.837], [5.406, 4.764, 11.387], [1.425, 3.586, 6.018], [3.498, 0.993, 8.359], [4.831, 1.484, 5.663], [4.603, 10.494, 7.729], [7.364, 2.875, 10.233], [6.742, 6.724, 6.646], [9.913, 8.779, 6.578], [4.023, 2.496, 7.962], [3.1, 0.717, 9.873], [1.356, 2.105, 12.808], [8.526, 5.175, 11.064], [9.605, 2.861, 11.586], [6.857, 8.356, 6.89], [4.241, 7.011, 10.559], [0.935, 4.599, 12.052], [9.57, 3.762, 9.122], [7.237, 8.352, 10.832], [1.055, 6.288, 7.456], [0.735, 3.011, 11.658], [1.132, 5.889, 13.018], [1.317, 7.613, 8.346], [6.814, 1.47, 10.781], [0.813, 2.128, 5.615], [7.728, 7.025, 13.106], [2.126, 0.716, 7.507], [5.212, 1.614, 10.963], [5.006, 5.549, 14.011], [6.137, 9.443, 5.894], [10.275, 6.809, 12.894], [1.507, 7.29, 9.898], [4.17, 0.377, 11.03], [0.482, 10.872, 19.775], [3.078, 5.022, 10.073], [5.452, 5.758, 7.016], [5.611, 4.438, 13.002], [3.242, 7.932, 6.225], [4.287, 6.706, 6.41], [4.975, 9.545, 10.512], [4.372, 2.923, 6.418], [5.309, 5.519, 8.623], [0.524, 1.626, 18.7], [7.42, 1.073, 12.216], [4.781, 2.875, 18.509], [8.076, 3.949, 15.454], [2.124, 4.187, 21.474], [3.874, 5.601, 21.96], [3.169, 2.977, 17.148], [9.376, 8.02, 19.594], [3.874, 10.848, 21.973], [5.629, 6.713, 21.68], [5.682, 4.588, 19.286], [9.123, 4.183, 21.478], [0.374, 5.598, 21.96], [2.14, 6.545, 19.322], [7.358, 3.166, 19.03], [2.124, 1.461, 21.677], [9.107, 4.481, 19.215], [3.873, 9.474, 23.445], [9.885, 8.367, 14.305], [7.37, 4.226, 23.432], [5.444, 9.077, 19.456], [7.407, 5.465, 19.969], [9.125, 2.932, 23.062], [2.123, 9.435, 21.49], [3.871, 4.229, 23.431], [0.375, 10.847, 21.973], [1.904, 0.819, 15.396], [3.578, 8.146, 19.323], [7.604, 1.161, 17.04], [0.437, 5.421, 16.175], [9.311, 4.272, 17.004], [7.376, 5.599, 21.963], [0.374, 7.033, 23.491], [7.033, 8.03, 18.891], [3.875, 1.79, 23.49], [5.621, 4.189, 21.476], [5.622, 9.436, 21.49], [9.091, 6.476, 18.336], [2.074, 9.343, 17.365], [0.375, 1.789, 23.492], [0.377, 4.227, 23.43], [7.539, 9.058, 15.925], [2.125, 8.18, 23.069], [2.122, 1.66, 18.353], [7.38, 7.033, 23.493], [9.124, 1.456, 21.682], [5.626, 1.461, 21.679], [0.337, 5.614, 19.901], [7.321, 5.806, 15.561], [9.206, 9.137, 18.0], [0.845, 8.188, 19.568], [9.126, 6.711, 21.675], [9.122, 9.432, 21.488], [3.874, 7.034, 23.489], [6.37, 1.532, 18.528], [7.373, 10.846, 21.975], [5.625, 2.937, 23.06], [10.283, 1.146, 17.323], [2.26, 9.825, 19.283], [6.956, 10.693, 19.811], [9.53, 10.356, 15.025], [2.125, 2.937, 23.059], [6.238, 5.64, 17.683], [2.123, 6.713, 21.675], [5.485, 7.593, 16.253], [4.012, 10.656, 19.85], [7.688, 7.21, 17.036], [7.375, 1.788, 23.495], [9.126, 8.179, 23.069], [0.375, 9.474, 23.445], [5.626, 8.182, 23.071], [3.874, 5.485, 19.783], [7.37, 9.473, 23.446], [3.95, 4.801, 16.671], [4.078, 1.933, 15.801], [8.664, 5.503, 12.848], [5.401, 10.119, 17.597], [1.639, 6.14, 17.502], [5.706, 9.399, 15.968], [1.443, 3.576, 16.214], [0.463, 2.121, 14.783], [1.29, 8.705, 14.409], [4.071, 8.526, 13.047], [2.323, 6.671, 12.226], [8.393, 2.126, 14.467], [1.555, 5.744, 14.534], [2.277, 9.651, 15.64], [7.82, 0.573, 13.894], [9.629, 7.147, 15.812], [8.95, 10.499, 16.836], [6.117, 0.779, 14.748], [6.123, 9.066, 13.213], [9.595, 4.664, 14.294], [-0.127, 2.947, 19.256], [6.155, 3.382, 15.726], [5.331, 5.655, 15.951], [4.029, 9.387, 15.015]]}, "run_times": ["melt and quench of 2 cells with the learned potential PET-MAD, 64 runs (167 atoms): 2,158 to 6,281 s each on 4 vCPUs (AMD EPYC, Intel Xeon).", "r²SCAN relaxation, 128 runs (167 atoms): 103 to 1,185 s each on 16 vCPUs (AMD EPYC, Intel Xeon).", "HSE06 single point, 4 runs (167 atoms): 488 to 725 s each on 16 vCPUs (AMD EPYC, Intel Xeon)."]}